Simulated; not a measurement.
{"formula": "Sc6Co2Bi", "space_group": "Immm", "property": "orbital make-up of the electronic states", "method": {"name": "r²SCAN, with Löwdin's projections of the states", "program": "our DFT code", "known_error": "In our tests on 61 crystals, our DFT code and VASP agreed within 0.05 eV on a centre and 1 point on a share nine times in ten, but another choice of orbitals often changes a share by 10 to 60% of itself, and typically moves a centre by 0.1 eV, or by 0.3 for an early metal's d and 0.7 for a metal's p."}, "notes": ["Our DFT code projects the states on free atoms' orbitals, made orthogonal by Löwdin's method, and our own script averages over energy, so counts and shares are approximate.", "A shell's centre is the mean energy of the middle 80% of its filled states, over all its element's atoms, and its marks are the means around their 10% and 90% points. Its count includes its share of the bonds, so a formally empty shell has one too.", "Energies are from the Fermi level, and states are counted down to −12 eV, or −17 for Sc 3d, Bi 6s and Bi 6p. A shell may have gaps between its marks, so its centre is a mean and needn't be a level. Weight in a distant band can pull a mark far out, and the centre too.", "Densities of states are of both spins, and are converged to about 5%, except beside narrow peaks and in dips. Those at the Fermi level are averaged over about 0.1 eV, so beside a steep edge they take in its tail.", "The rest of the states lies in shells that aren't named, such as most elements' outer s, or in no orbital, as between the atoms. Most metals' empty p shells aren't projected on, so their neighbours' counts and shares take in part of that weight.", "The d shell of Sc is wide enough to take in part of the neighbours' states, so its weight in the filled states and at the Fermi level can be too high.", "These states are calculated without spin–orbit coupling, which would split Bi 6p.", "The remaining notes are on the crystal's structure and ground state.", "r²SCAN puts the magnetic metals Cr, Fe and Co too low in energy beside many of their compounds, so one that has been made can seem unstable, most of all where that element is among its competing phases."], "caution": "The crystal's structure or ground state is in some doubt; see the notes after the results.", "structure": {"cell": {"a": 8.95, "b": 9.032, "c": 9.223}, "sites": [["Sc", "8l", 0, 0.2768, 0.2342], ["Sc", "8m", 0.1904, 0, 0.1765], ["Sc", "8n", 0.2845, 0.3138, 0], ["Co", "4g", 0, 0.1505, 0], ["Co", "4i", 0, 0, 0.3815], ["Bi", "2b", 0, 0.5, 0.5], ["Bi", "2d", 0.5, 0, 0.5]], "relaxed_in": "r²SCAN", "starting_structure": "a calculated one from the Alexandria database"}, "values": {"filled_shells": {"Sc 3d": {"electrons_per_atom": 1.9, "centre_eV": -1.57, "lower_mark_eV": -3.5, "upper_mark_eV": -0.3}, "Co 3d": {"electrons_per_atom": 8.0, "centre_eV": -1.88, "lower_mark_eV": -2.8, "upper_mark_eV": -0.9}, "Bi 6s": {"electrons_per_atom": 1.7, "centre_eV": -11.92, "lower_mark_eV": -12.1, "upper_mark_eV": -9.8}, "Bi 6p": {"electrons_per_atom": 4.0, "centre_eV": -3.6, "lower_mark_eV": -4.9, "upper_mark_eV": -1.8}}, "states_at_the_fermi_level_per_eV_per_atom": 0.62, "mean_states_per_eV_per_atom_in_ranges_from_the_fermi_level": {"−1.5 to 0 eV": 0.87, "−0.3 to 0 eV": 0.55, "0 to 0.3 eV": 0.82, "0 to 1.5 eV": 1.35}, "shares_at_the_fermi_level_percent": {"Sc 3d": 66, "Co 3d": 14, "Bi 6p": 1, "the rest": 18}, "states_at_the_fermi_level_per_eV_per_atom_of_its_element": {"Sc 3d": 0.62, "Co 3d": 0.39, "Bi 6s": 0.012, "Bi 6p": 0.065}}, "ground_state": {"method": "r²SCAN", "program": "our DFT code", "energy_above_hull_meV_per_atom": 48, "magnetic_order": "antiferromagnetic", "kind_of_order_is_decided_in_this_method": false}, "notes_on_the_results": {"notes": ["Within 1.5 eV of the Fermi level the density of states, per eV and atom and averaged over about 0.1 eV, is highest (1.88) at +0.80 eV. Within 1.5 eV of the Fermi level it is lowest (0.54) at −0.10 eV.", "The remaining notes are on the crystal's structure and ground state.", "The magnetic order is undecided, since the lowest states are too close to rank with confidence. DFT often gives a metal weak moments that the real one lacks, so this one's may not be real."]}, "run_times": {"this_property": ["Our DFT code, r²SCAN single point with density of states (36 atoms, 75 k-points, 405-point k-mesh for the density of states, spin-polarised): 6.7 min on 16 vCPUs (AMD EPYC)."]}}